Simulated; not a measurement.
{"formula": "ZnSiO3", "space_group": "Ibam", "property": "surface energy and band edges", "of": {"face": "(0 1 1)", "termination": "half a plane of O, with O at 0.11 Å beneath it as cut"}, "method": {"name": "r²SCAN on a slab", "program": "dft"}, "notes": ["The cut leaves half of one plane on each side, and a face that ends in a whole plane can have very different values.", "The cut breaks 7.7 Zn–O (1.95 Å) and 3.9 Si–O (1.63 Å) bonds per nm², for the two new faces together.", "The slab is bare and stoichiometric. A learned potential (PET-OMat) chose its cut and starting positions, from which r²SCAN relaxed it, with its middle held.", "The remaining notes are on the crystal's structure and ground state.", "The gap in r²SCAN is typically 20 to 30% too narrow, by our tests."], "caution": "Some of these results are doubtful; see the notes after them.", "structure": {"cell": {"a": 9.385, "b": 9.625, "c": 5.469}, "sites": [["Zn", "8g", 0, 0.1886, 0.25], ["Si", "8j", 0.2084, 0.4179, 0], ["O", "8f", 0.3347, 0, 0.25], ["O", "8j", 0.12, 0.8963, 0], ["O", "8j", 0.1189, 0.274, 0]], "relaxed_in": "r²SCAN", "starting_structure": "a calculated one from the Alexandria database", "slab": {"atoms": 200, "thickness_A": 23.8, "surface_cell": {"a": 9.38, "b": 11.07, "gamma": 90.0}}}, "values": {"surface_energy_J_per_m2": null, "ionisation_energy_eV": null, "electron_affinity_eV": null}, "ground_state": {"method": "r²SCAN", "program": "dft", "energy_above_hull_meV_per_atom": 39, "magnetic_order": "none"}, "notes_on_the_results": {"notes": ["More than 3.5 Å below the face, neighbouring atoms move 0.5 Å against each other as the slab relaxes, so it may no longer be a piece of this crystal. So its figures are unreliable, and none is given as a value.", "The remaining notes are on the crystal's structure and ground state.", "The crystal's relaxation moved far from the starting structure.", "Another structure of this formula, a measured one (COD 2106565) in space group C2/c, lies 11 meV per atom below the crystal."], "on_the_method": {"known_error": "None applies, since it gives no value."}}, "run_times": {"this_property": ["The learned potential PET-OMat, first guess at the structure, which DFT may not use (20 atoms): 10 s on 4 vCPUs (Intel Xeon).", "The learned potential PET-OMat, screening and relaxations of candidate slabs, 3 runs (at most 128 atoms): from 4.8 min (1 face) to 18 min (12 faces) on 16 vCPUs (AMD EPYC), summing to 29 min.", "r²SCAN relaxation in a fixed cell, 9 runs (cell with vacuum): from 20 s (60 atoms, 6 k-points, 9 steps) to 3.7 min (200 atoms, 4 k-points, 12 steps) on 16 vCPUs, summing to 11 min.", "r²SCAN single point, 9 runs (cell with vacuum): from 11 s (60 atoms, 9 k-points) to 1.8 min (200 atoms, 6 k-points) on 16 vCPUs (AMD EPYC), summing to 5.0 min.", "r²SCAN single point, 6 runs: from 10 s (20 atoms, 54 k-points) to 29 s (60 atoms, 6 k-points, cell with vacuum) on 4 vCPUs (AMD EPYC), summing to 1.8 min.", "r²SCAN single point with band energies, 4 runs (cell with vacuum): from 48 s (100 atoms, 12 k-points, bands at 18 k-points) to 3.0 min (200 atoms, 6 k-points, bands at 12 k-points) on 16 vCPUs, summing to 7.7 min.", "r²SCAN single point with band energies, 2 runs (20 atoms, bands at 1 k-point): 7 s (24 k-points) and 7 s (45 k-points) on 4 vCPUs (AMD EPYC).", "HSE06 single point with band energies (20 atoms, 24 k-points, bands at 2 k-points): 14 s on 16 vCPUs (AMD EPYC).", "HSE06 single point, 2 runs (60 atoms, 6 k-points, cell with vacuum): 48 to 75 s each on 16 vCPUs (AMD EPYC).", "Together these used 15 vCPU-hours.", "These runs were for 5 cuts of its faces together."]}}